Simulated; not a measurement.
{"formula": "TiMo3Ga2C2", "space_group": "P3m1", "property": "electric field gradients and quadrupole couplings", "method": {"name": "r²SCAN", "program": "dft", "known_error": "In our tests on 74 crystals, 83 quadrupole couplings of various elements lay typically 10% from the measured ones, and within 25% four times in five, though small ones can be far off."}, "notes": ["The gradients are for atoms at rest. Vzz is the tensor's principal value of largest size. A coupling is the size of eQVzz/h, for the isotope's tabulated quadrupole moment Q (Stone, IAEA, INDC(NDS)-0833, 2021). A site's number counts its element's sites in the structure's order."], "values": {"sites": {"Ti": {"Vzz_1e21_V_per_m2": 2.45, "asymmetry": 0.0, "isotope": "49Ti", "quadrupole_coupling_size_MHz": 14.6, "highest_NQR_line_MHz": 3.13}, "Mo1": {"Vzz_1e21_V_per_m2": -0.41, "asymmetry": 0.0, "isotope": "95Mo", "quadrupole_coupling_size_MHz": 0.22, "highest_NQR_line_MHz": 0.066}, "Mo2": {"Vzz_1e21_V_per_m2": 1.11, "asymmetry": 0.0, "isotope": "95Mo", "quadrupole_coupling_size_MHz": 0.59, "highest_NQR_line_MHz": 0.177}, "Mo3": {"Vzz_1e21_V_per_m2": 1.41, "asymmetry": 0.0, "isotope": "95Mo", "quadrupole_coupling_size_MHz": 0.752, "highest_NQR_line_MHz": 0.226}, "Ga1": {"Vzz_1e21_V_per_m2": -12.9, "asymmetry": 0.0, "Vzz_axis": "along c", "isotope": "69Ga", "quadrupole_coupling_size_MHz": 53.4, "highest_NQR_line_MHz": 26.7}, "Ga2": {"Vzz_1e21_V_per_m2": -13.6, "asymmetry": 0.0, "Vzz_axis": "along c", "isotope": "69Ga", "quadrupole_coupling_size_MHz": 56.4, "highest_NQR_line_MHz": 28.2}, "C1": {"Vzz_1e21_V_per_m2": 0.0}, "C2": {"Vzz_1e21_V_per_m2": -0.18, "asymmetry": 0.0}}}, "structure": {"cell": {"a": 3.052, "c": 13.115}, "sites": [["Ti", "1a", 0, 0, 0], ["Mo", "1a", 0, 0, 0.3251], ["Mo", "1b", "1/3", "2/3", 0.5036], ["Mo", "1b", "1/3", "2/3", 0.8238], ["Ga", "1a", 0, 0, 0.663], ["Ga", "1b", "1/3", "2/3", 0.1643], ["C", "1c", "2/3", "1/3", 0.4139], ["C", "1c", "2/3", "1/3", 0.9136]], "relaxed_in": "r²SCAN", "starting_structure": "a calculated one from the Open Quantum Materials Database"}, "ground_state": {"method": "r²SCAN", "program": "dft", "energy_above_hull_meV_per_atom": 69, "magnetic_order": "none"}, "notes_on_the_results": {"notes": ["By Löwdin's projections, Ga1's p orbital along the axis of Vzz holds 0.96 electrons, and the two across it 0.64 each on average; Ga2's p orbital along the axis of Vzz holds 1.00 electrons, and the two across it 0.65 each on average. These counts move charge from anions to cations, so they compare only between sites with like neighbours, and to about 0.03 electron. In our tests such counts followed large changes of a gradient, but not always those of about 10%.", "At C1, Vzz is under 0.005 in size, and is counted as zero.", "At Ti, Mo1, Mo2, Mo3 and C2, a coarser mesh of k-points may change the gradient by up to a quarter, or by 0.04 × 10²¹ V/m² where it is small."]}, "run_times": {"this_property": ["r²SCAN single point with electric field gradients (8 atoms, 4,500 k-points): 30 s on 16 vCPUs (Intel Xeon).", "r²SCAN single point with electric field gradients (8 atoms, 1,764 k-points): 63 s on 4 vCPUs (Intel Xeon).", "r²SCAN single point (8 atoms, 972 k-points): 62 s on 4 vCPUs (Intel Xeon).", "Together these used 16 vCPU-minutes."]}}